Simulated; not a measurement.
{"material": "Si₀.₀₃₁₂₅Ge₀.₉₆₈₇₅/Ge₀.₈₇₅Sn₀.₁₂₅ on Ge₀.₈₇₅Sn₀.₁₂₅(001)", "family": "junctions of silicon, germanium and tin", "design": {"substrate": "Ge0.875Sn0.125", "face": "001", "first": "Si0.03125Ge0.96875", "second": "Ge0.875Sn0.125"}, "junction": "Si₀.₀₃₁₂₅Ge₀.₉₆₈₇₅/Ge₀.₈₇₅Sn₀.₁₂₅ on Ge₀.₈₇₅Sn₀.₁₂₅(001)", "substrate": "Ge0.875Sn0.125", "face": "001", "method": "VASP. Each layer is strained to the substrate's lattice and relaxed in r²SCAN+rVV10. Its band edges are HSE06's, plus the shift that spin–orbit coupling gives the valence edge in r²SCAN. A superlattice of the two, relaxed in r²SCAN, lines them up. An alloy's conduction edge is the centre of its lowest unfolded valley. Its valence edge comes from the centre of its cell's three top levels, split again by the standard three-band formula, with its parents' calculated splitting under this strain and the cell's own strength of spin–orbit coupling.", "check_against_measurements": {"summary": "Against 19 measured junctions on (001), the barrier for holes missed by 0.10 eV on average, which passed narrowly. Most were measured by only one laboratory each, 17 have pure silicon as one side, and only three differ in tin, by up to 10%. The four barriers for electrons all join silicon to alloys with at most 35% germanium, so those in germanium-rich or tin alloys are unchecked, as are junctions of germanium with its tin alloys, the (110) face and the gaps.", "properties": {"barrier for holes": {"bar": "met", "least_change_taken_as_resolved": "0.2 eV"}, "barrier for electrons": {"bar": "missed, with only four measured junctions against the six needed, though those were 0.05 eV off on average", "least_change_taken_as_resolved": "0.2 eV"}}}, "limits": "The atoms are at rest and the interfaces abrupt. Each layer is taken as coherent and uniform, whether or not it could be grown so. This method's gaps are mostly too small, by up to about 0.3 eV in cubic III–V compounds, 0.5 in cubic II–VI ones and 0.9 in ZnO, so it can close a narrow gap that is really open. Against the centre of the top levels in cells of 256 atoms, in r²SCAN without spin–orbit coupling, an alloy's valence edge was mostly within 0.04 eV, but up to 0.12 too low in alloys of very unlike anions, whose highest, partly localised level lay up to 0.18 above it. The small cell also mixes the valleys, so the conduction edge can lie 0.3 eV above the cell's lowest level, and is then uncertain by about 0.1.", "definition": "A barrier is the step in energy that a carrier meets in passing from the first layer into the second, as the mean of the superlattice's two interfaces. For electrons it is the second layer's conduction edge less the first's, and for holes the first layer's valence edge less the second's.", "barriers_eV": {"HSE06": {"electrons": -0.162, "holes": 0.041}, "HSE06 with spin–orbit coupling": {"electrons": -0.162, "holes": -0.035}}, "alignment_as_calculated": "of type I, with both carriers in the second layer, though its smaller barrier is near enough to zero for the method's error to change the type", "first_layer": {"material": "Si0.03125Ge0.96875", "cell": "one special quasirandom structure of 32 atoms", "unstrained_a_by_Vegards_law_A": 5.643, "mean_strain_in_plane_percent": 2.09, "strain_along_growth_axis_percent": -1.46, "mean_tensile_stress_in_plane_GPa": 2.8, "mean_bond_lengths_A": {"Ge–Ge": 2.469, "Si–Ge": 2.429}, "band_gap_eV": {"HSE06": 0.504, "HSE06 with spin–orbit coupling": 0.464}, "HSE06_valleys_above_conduction_edge_eV": {"Γ": [0.0], "L": [0.03, 0.03, 0.03, 0.03], "Δ": [0.5, 0.5, 0.16], "X": [0.66, 0.66, 0.38]}, "splitting_of_top_two_valence_bands_from_its_parents_under_this_strain_eV": 0.227, "small_cells_own_highest_level_above_the_valence_edge_eV": -0.001, "structure_before_relaxing": {"cell_A": [[8.147, 0.0, 0.0], [0.0, 8.147, 0.0], [0.0, 0.0, 11.069]], "symbols": ["Si", "Ge", "Ge", "Ge", "Ge", "Ge", "Ge", "Ge", "Ge", "Ge", "Ge", "Ge", "Ge", "Ge", "Ge", "Ge", "Ge", "Ge", "Ge", "Ge", "Ge", "Ge", "Ge", "Ge", "Ge", "Ge", "Ge", "Ge", "Ge", "Ge", "Ge", "Ge"], "positions_A": [[0.0, 0.0, 0.692], [2.037, 0.0, 2.075], [2.037, 2.037, 3.459], [0.0, 2.037, 4.842], [0.0, 0.0, 6.226], [2.037, 0.0, 7.61], [2.037, 2.037, 8.993], [0.0, 2.037, 10.377], [0.0, 4.074, 0.692], [2.037, 4.074, 2.075], [2.037, 6.11, 3.459], [0.0, 6.11, 4.842], [0.0, 4.074, 6.226], [2.037, 4.074, 7.61], [2.037, 6.11, 8.993], [0.0, 6.11, 10.377], [4.074, 0.0, 0.692], [6.11, 0.0, 2.075], [6.11, 2.037, 3.459], [4.074, 2.037, 4.842], [4.074, 0.0, 6.226], [6.11, 0.0, 7.61], [6.11, 2.037, 8.993], [4.074, 2.037, 10.377], [4.074, 4.074, 0.692], [6.11, 4.074, 2.075], [6.11, 6.11, 3.459], [4.074, 6.11, 4.842], [4.074, 4.074, 6.226], [6.11, 4.074, 7.61], [6.11, 6.11, 8.993], [4.074, 6.11, 10.377]]}, "structure_after_relaxing": {"cell_A": [[8.147, 0.0, 0.0], [0.0, 8.147, 0.0], [0.0, 0.0, 11.122]], "symbols": ["Si", "Ge", "Ge", "Ge", "Ge", "Ge", "Ge", "Ge", "Ge", "Ge", "Ge", "Ge", "Ge", "Ge", "Ge", "Ge", "Ge", "Ge", "Ge", "Ge", "Ge", "Ge", "Ge", "Ge", "Ge", "Ge", "Ge", "Ge", "Ge", "Ge", "Ge", "Ge"], "positions_A": [[0.0, -0.0, 0.695], [2.008, -0.0, 2.061], [2.032, 2.032, 3.469], [-0.0, 2.037, 4.866], [-0.0, 0.0, 6.256], [2.037, 0.0, 7.646], [2.032, 2.032, 9.043], [0.0, 2.008, 10.451], [0.0, 4.074, 0.697], [2.037, 4.074, 2.086], [2.032, 6.115, 3.469], [0.0, 6.11, 4.866], [-0.0, 4.074, 6.256], [2.031, 4.074, 7.653], [2.032, 6.116, 9.043], [0.0, 6.139, 10.451], [4.074, 0.0, 0.693], [6.139, 0.0, 2.061], [6.116, 2.032, 3.469], [4.074, 2.031, 4.859], [4.074, -0.0, 6.256], [6.11, -0.0, 7.646], [6.115, 2.032, 9.043], [4.074, 2.037, 10.426], [4.074, 4.074, 0.695], [6.111, 4.074, 2.086], [6.116, 6.115, 3.469], [4.074, 6.116, 4.859], [4.074, 4.074, 6.256], [6.116, 4.074, 7.653], [6.115, 6.116, 9.043], [4.074, 6.111, 10.426]]}}, "second_layer": {"material": "Ge0.875Sn0.125", "cell": "one special quasirandom structure of 32 atoms", "unstrained_a_by_Vegards_law_A": 5.761, "mean_strain_in_plane_percent": 0.0, "strain_along_growth_axis_percent": 0.17, "mean_tensile_stress_in_plane_GPa": -0.2, "mean_bond_lengths_A": {"Ge–Ge": 2.467, "Ge–Sn": 2.59, "Sn–Sn": 2.713}, "band_gap_eV": {"HSE06": 0.383, "HSE06 with spin–orbit coupling": 0.268}, "HSE06_valleys_above_conduction_edge_eV": {"Γ": [0.0], "L": [0.22, 0.17, 0.19, 0.18], "Δ": [0.57, 0.57, 0.55], "X": [0.73, 0.67, 0.68]}, "splitting_of_top_two_valence_bands_from_its_parents_under_this_strain_eV": 0.0, "small_cells_own_highest_level_above_the_valence_edge_eV": 0.025, "structure_before_relaxing": {"cell_A": [[8.147, 0.0, 0.0], [0.0, 8.147, 0.0], [0.0, 0.0, 11.522]], "symbols": ["Ge", "Ge", "Ge", "Ge", "Ge", "Ge", "Ge", "Ge", "Ge", "Ge", "Ge", "Ge", "Ge", "Ge", "Ge", "Ge", "Ge", "Ge", "Ge", "Sn", "Ge", "Sn", "Ge", "Sn", "Ge", "Ge", "Ge", "Ge", "Ge", "Ge", "Sn", "Ge"], "positions_A": [[0.0, 0.0, 0.72], [2.037, 0.0, 2.16], [2.037, 2.037, 3.601], [0.0, 2.037, 5.041], [0.0, 0.0, 6.481], [2.037, 0.0, 7.921], [2.037, 2.037, 9.362], [0.0, 2.037, 10.802], [0.0, 4.074, 0.72], [2.037, 4.074, 2.16], [2.037, 6.11, 3.601], [0.0, 6.11, 5.041], [0.0, 4.074, 6.481], [2.037, 4.074, 7.921], [2.037, 6.11, 9.362], [0.0, 6.11, 10.802], [4.074, 0.0, 0.72], [6.11, 0.0, 2.16], [6.11, 2.037, 3.601], [4.074, 2.037, 5.041], [4.074, 0.0, 6.481], [6.11, 0.0, 7.921], [6.11, 2.037, 9.362], [4.074, 2.037, 10.802], [4.074, 4.074, 0.72], [6.11, 4.074, 2.16], [6.11, 6.11, 3.601], [4.074, 6.11, 5.041], [4.074, 4.074, 6.481], [6.11, 4.074, 7.921], [6.11, 6.11, 9.362], [4.074, 6.11, 10.802]]}, "structure_after_relaxing": {"cell_A": [[8.147, 0.0, 0.0], [0.0, 8.147, 0.0], [0.0, 0.0, 11.541]], "symbols": ["Ge", "Ge", "Ge", "Ge", "Ge", "Ge", "Ge", "Ge", "Ge", "Ge", "Ge", "Ge", "Ge", "Ge", "Ge", "Ge", "Ge", "Ge", "Ge", "Sn", "Ge", "Sn", "Ge", "Sn", "Ge", "Ge", "Ge", "Ge", "Ge", "Ge", "Sn", "Ge"], "positions_A": [[0.02, 0.002, 0.722], [2.008, -0.015, 2.188], [1.954, 2.051, 3.509], [0.035, 2.051, 4.994], [0.097, -0.003, 6.365], [1.994, -0.034, 7.928], [1.955, 2.035, 9.296], [0.023, 2.057, 10.826], [0.034, 4.079, 0.741], [2.006, 4.086, 2.186], [2.021, 6.091, 3.608], [0.019, 6.095, 5.022], [0.02, 4.077, 6.444], [2.008, 4.102, 7.937], [2.012, 6.108, 9.41], [0.098, 6.101, 10.921], [4.058, -0.066, 0.822], [6.143, -0.032, 2.165], [6.198, 2.034, 3.533], [4.046, 2.046, 5.008], [3.959, -0.083, 6.471], [6.135, 0.053, 7.854], [6.204, 2.132, 9.365], [4.064, 2.052, 10.833], [4.043, 4.139, 0.843], [6.143, 4.102, 2.167], [6.13, 6.109, 3.63], [4.056, 6.088, 5.034], [4.061, 4.14, 6.548], [6.147, 4.039, 7.863], [6.114, 6.036, 9.491], [3.961, 6.097, 10.934]]}}, "superlattice_before_relaxing": {"cell_A": [[8.147, 0.0, 0.0], [0.0, 8.147, 0.0], [0.0, 0.0, 33.994]], "symbols": ["Si", "Ge", "Ge", "Ge", "Ge", "Ge", "Ge", "Ge", "Ge", "Ge", "Ge", "Ge", "Ge", "Ge", "Ge", "Ge", "Ge", "Ge", "Ge", "Ge", "Ge", "Ge", "Ge", "Ge", "Ge", "Ge", "Ge", "Ge", "Ge", "Ge", "Ge", "Ge", "Si", "Ge", "Ge", "Ge", "Ge", "Ge", "Ge", "Ge", "Ge", "Ge", "Ge", "Ge", "Ge", "Ge", "Ge", "Ge", "Ge", "Ge", "Ge", "Ge", "Ge", "Ge", "Ge", "Ge", "Ge", "Ge", "Ge", "Ge", "Ge", "Ge", "Ge", "Ge", "Ge", "Ge", "Ge", "Sn", "Ge", "Sn", "Ge", "Sn", "Ge", "Ge", "Ge", "Ge", "Ge", "Ge", "Sn", "Ge", "Ge", "Ge", "Ge", "Ge", "Ge", "Ge", "Ge", "Ge", "Ge", "Ge", "Ge", "Sn", "Ge", "Ge", "Ge", "Ge"], "positions_A": [[8.147, 8.147, 0.695], [2.008, 8.147, 2.061], [2.032, 2.032, 3.469], [8.147, 2.037, 4.866], [8.147, 0.0, 6.256], [2.037, 0.0, 7.646], [2.032, 2.032, 9.043], [0.0, 2.008, 10.451], [0.0, 4.074, 0.697], [2.037, 4.074, 2.086], [2.032, 6.115, 3.469], [8.147, 6.11, 4.866], [8.147, 4.074, 6.256], [2.031, 4.074, 7.653], [2.032, 6.116, 9.043], [8.147, 6.139, 10.451], [4.074, 0.0, 0.693], [6.139, 0.0, 2.061], [6.116, 2.032, 3.469], [4.074, 2.031, 4.859], [4.074, 8.147, 6.256], [6.11, 8.147, 7.646], [6.115, 2.032, 9.043], [4.074, 2.037, 10.426], [4.074, 4.074, 0.695], [6.111, 4.074, 2.086], [6.116, 6.115, 3.469], [4.074, 6.116, 4.859], [4.074, 4.074, 6.256], [6.116, 4.074, 7.653], [6.115, 6.116, 9.043], [4.074, 6.111, 10.426], [8.147, 8.147, 11.817], [2.008, 8.147, 13.183], [2.032, 2.032, 14.591], [8.147, 2.037, 15.988], [0.0, 4.074, 11.819], [2.037, 4.074, 13.208], [2.032, 6.115, 14.591], [8.147, 6.11, 15.988], [4.074, 0.0, 11.814], [6.139, 0.0, 13.183], [6.116, 2.032, 14.591], [4.074, 2.031, 15.98], [4.074, 4.074, 11.817], [6.111, 4.074, 13.208], [6.116, 6.115, 14.591], [4.074, 6.116, 15.98], [0.02, 0.002, 17.404], [2.008, 8.133, 18.87], [1.954, 2.051, 20.192], [0.035, 2.051, 21.676], [0.097, 8.144, 23.047], [1.994, 8.113, 24.611], [1.955, 2.035, 25.978], [0.023, 2.057, 27.509], [0.034, 4.079, 17.423], [2.006, 4.086, 18.869], [2.021, 6.091, 20.29], [0.019, 6.095, 21.705], [0.02, 4.077, 23.126], [2.008, 4.102, 24.62], [2.012, 6.108, 26.093], [0.098, 6.101, 27.603], [4.058, 8.081, 17.504], [6.143, 8.116, 18.847], [6.198, 2.034, 20.216], [4.046, 2.046, 21.69], [3.959, 8.064, 23.154], [6.135, 0.053, 24.536], [6.204, 2.132, 26.048], [4.064, 2.052, 27.516], [4.043, 4.139, 17.525], [6.143, 4.102, 18.849], [6.13, 6.109, 20.313], [4.056, 6.088, 21.717], [4.061, 4.14, 23.23], [6.147, 4.039, 24.545], [6.114, 6.036, 26.173], [3.961, 6.097, 27.617], [0.02, 0.002, 28.945], [2.008, 8.133, 30.411], [1.954, 2.051, 31.733], [0.035, 2.051, 33.217], [0.034, 4.079, 28.964], [2.006, 4.086, 30.41], [2.021, 6.091, 31.831], [0.019, 6.095, 33.246], [4.058, 8.081, 29.045], [6.143, 8.116, 30.388], [6.198, 2.034, 31.757], [4.046, 2.046, 33.232], [4.043, 4.139, 29.066], [6.143, 4.102, 30.391], [6.13, 6.109, 31.854], [4.056, 6.088, 33.258]]}, "superlattice_after_relaxing": {"cell_A": [[8.147, 0.0, 0.0], [0.0, 8.147, 0.0], [0.0, 0.0, 33.994]], "symbols": ["Si", "Ge", "Ge", "Ge", "Ge", "Ge", "Ge", "Ge", "Ge", "Ge", "Ge", "Ge", "Ge", "Ge", "Ge", "Ge", "Ge", "Ge", "Ge", "Ge", "Ge", "Ge", "Ge", "Ge", "Ge", "Ge", "Ge", "Ge", "Ge", "Ge", "Ge", "Ge", "Si", "Ge", "Ge", "Ge", "Ge", "Ge", "Ge", "Ge", "Ge", "Ge", "Ge", "Ge", "Ge", "Ge", "Ge", "Ge", "Ge", "Ge", "Ge", "Ge", "Ge", "Ge", "Ge", "Ge", "Ge", "Ge", "Ge", "Ge", "Ge", "Ge", "Ge", "Ge", "Ge", "Ge", "Ge", "Sn", "Ge", "Sn", "Ge", "Sn", "Ge", "Ge", "Ge", "Ge", "Ge", "Ge", "Sn", "Ge", "Ge", "Ge", "Ge", "Ge", "Ge", "Ge", "Ge", "Ge", "Ge", "Ge", "Ge", "Sn", "Ge", "Ge", "Ge", "Ge"], "positions_A": [[8.137, 8.149, 0.657], [1.995, 8.13, 2.048], [2.037, 2.034, 3.442], [8.15, 2.038, 4.851], [8.151, 0.012, 6.269], [2.042, 0.005, 7.66], [2.038, 2.033, 9.063], [0.005, 2.009, 10.472], [-0.008, 4.071, 0.646], [2.022, 4.092, 2.067], [2.008, 6.114, 3.479], [8.151, 6.11, 4.904], [8.151, 4.063, 6.271], [2.037, 4.069, 7.666], [2.035, 6.114, 9.058], [8.152, 6.137, 10.473], [4.084, -0.091, 0.721], [6.153, -0.021, 2.066], [6.113, 2.035, 3.45], [4.074, 2.034, 4.85], [4.075, 8.148, 6.256], [6.11, 8.151, 7.659], [6.115, 2.032, 9.064], [4.075, 2.036, 10.449], [4.08, 4.169, 0.712], [6.126, 4.096, 2.081], [6.141, 6.114, 3.493], [4.072, 6.114, 4.852], [4.074, 4.073, 6.258], [6.115, 4.069, 7.665], [6.118, 6.115, 9.059], [4.075, 6.109, 10.45], [8.152, 8.148, 11.842], [2.012, 8.149, 13.219], [2.033, 2.027, 14.644], [8.143, 2.03, 16.049], [0.005, 4.071, 11.85], [2.043, 4.068, 13.248], [2.043, 6.116, 14.628], [8.138, 6.113, 15.995], [4.073, 0.003, 11.84], [6.139, 0.003, 13.204], [6.119, 2.024, 14.631], [4.083, 2.022, 16.034], [4.075, 4.069, 11.845], [6.111, 4.067, 13.24], [6.109, 6.12, 14.607], [4.087, 6.121, 16.028], [-0.004, -0.033, 17.423], [2.024, 8.119, 18.828], [1.951, 2.062, 20.127], [0.05, 2.055, 21.653], [0.103, 8.137, 23.017], [1.991, 8.111, 24.597], [1.952, 2.037, 25.962], [0.025, 2.061, 27.496], [-0.016, 4.101, 17.403], [2.025, 4.098, 18.772], [2.047, 6.079, 20.245], [0.023, 6.089, 21.654], [0.024, 4.083, 23.101], [2.004, 4.104, 24.604], [2.012, 6.106, 26.08], [0.103, 6.096, 27.594], [4.083, 8.143, 17.453], [6.129, 8.128, 18.854], [6.199, 2.034, 20.223], [4.028, 2.05, 21.664], [3.951, 8.068, 23.135], [6.135, 0.054, 24.516], [6.204, 2.137, 26.034], [4.058, 2.06, 27.507], [4.091, 4.072, 17.419], [6.124, 4.085, 18.845], [6.102, 6.104, 20.293], [4.051, 6.082, 21.712], [4.055, 4.134, 23.217], [6.147, 4.041, 24.525], [6.11, 6.033, 26.167], [3.952, 6.09, 27.617], [0.021, 0.005, 28.925], [2.001, 8.145, 30.404], [1.942, 2.021, 31.794], [-0.021, 2.001, 33.25], [0.046, 4.076, 28.966], [1.992, 4.08, 30.466], [2.004, 6.129, 31.853], [-0.007, 6.146, 33.282], [4.05, 8.085, 29.031], [6.143, 8.116, 30.356], [6.201, 2.03, 31.719], [4.091, 2.034, 33.233], [4.025, 4.137, 29.087], [6.151, 4.107, 30.376], [6.142, 6.12, 31.828], [4.079, 6.12, 33.222]]}, "run_times": ["r²SCAN+rVV10 relaxation of a strained layer in VASP, 2 runs (32 atoms): 1,706 to 3,039 s each on 16 vCPUs (AMD EPYC, Intel Xeon).", "r²SCAN and HSE06 levels of a strained layer in VASP, 2 runs (32 atoms): 3,772 to 4,426 s each on 16 vCPUs (AMD EPYC).", "r²SCAN levels of a strained layer, without and with spin–orbit coupling, in VASP, 2 runs (32 atoms): 838 to 874 s each on 16 vCPUs (AMD EPYC, Intel Xeon).", "r²SCAN relaxation of the superlattice in VASP (96 atoms): 2,585 s on 60 vCPUs (AMD EPYC)."]}